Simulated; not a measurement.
{"formula": "EuPtBr6", "space_group": "C2/c", "property": "relaxed structure and formation energy", "method": {"name": "r²SCAN+rVV10", "program": "dft"}, "notes": ["The hull is built from a list of measured and predicted phases of these elements, in the same method. Most of those were relaxed by a learned potential and then loosely by DFT, which in a few left the potential's cell as it was.", "In our tests the cohesive energies of 22 transition metals missed by 0.4 eV per atom on average, and a compound carries its elements' errors in proportion.", "A label such as Br1 counts that element's sites, in the structure's order.", "Our list of phases has no other structure of this formula, so none was compared.", "r²SCAN can make the volume of a compound of divalent Eu 5% too small.", "Going by its formulas, the lowest mixture of competing phases holds more trivalent Eu than the crystal does. r²SCAN binds that ion too weakly, and so puts the crystal too low against that mixture, by up to about 40 meV per atom."], "caution": "Some of these results are doubtful; see the notes after them.", "values": {"formation_energy_eV_per_atom": -1.111, "energy_above_hull_meV_per_atom": 0, "cohesive_energy_eV_per_atom": 3.29, "band_gap_eV": 0.0, "states_at_fermi_level_per_eV_per_atom": 0.59, "unenhanced_sommerfeld_coefficient_mJ_per_K2_per_mol_of_atoms": 1.38, "density_g_per_cm3": 6.02, "volume_Å3_per_atom": 28.5, "magnetic_order": "ferromagnetic", "kind_of_order_is_decided_in_this_method": false, "net_moment_μB_per_formula_unit": 6.98, "formation_energy_with_spin_orbit_eV_per_atom": -1.108, "band_gap_with_spin_orbit_eV": 0.0, "states_at_fermi_level_with_spin_orbit_per_eV_per_atom": null, "dimensions_of_bonding": 3, "is_polar": false, "nearest_neighbours_Å": {"Pt–Br": 2.48, "Eu–Br": 3.05}, "neighbours": {"Eu": "10 Br at 3.05 to 3.51 Å", "Pt": "6 Br (2 at 2.48, 2 at 2.49 and 2 at 2.50 Å) [PtBr₆ octahedron]", "Br1": "1 Pt at 2.48 Å and 1 Eu at 3.05 Å", "Br2": "1 Pt at 2.50 Å and 2 Eu at 3.29 and 3.51 Å", "Br3": "1 Pt at 2.49 Å and 2 Eu at 3.16 and 3.33 Å"}, "shortest_distances_of_other_pairs_Å": {"Eu–Pt": 3.96}, "lowest_mixture_of_other_formulas": [{"formula": "Eu2Br5", "space_group": "P2_1/m", "share_of_atoms": 0.438, "formation_energy_eV_per_atom": -2.128, "structure_is_by_analogy": true}, {"formula": "PtBr4", "space_group": "Pbca", "share_of_atoms": 0.312, "formation_energy_eV_per_atom": -0.318, "structure_is_by_analogy": true}, {"formula": "PtBr3", "space_group": "R-3", "share_of_atoms": 0.25, "formation_energy_eV_per_atom": -0.322, "structure_is_from": "the Materials Project"}], "energy_above_that_mixture_meV_per_atom": 0}, "structure": {"cell": {"a": 9.853, "b": 8.664, "c": 10.705, "beta": 86.2}, "sites": [["Eu", "4e", 0, 0.0389, 0.25], ["Pt", "4c", 0.25, 0.25, 0], ["Br", "8f", 0.0176, 0.3234, 0.0819], ["Br", "8f", 0.184, 0.2737, 0.7797], ["Br", "8f", 0.1817, 0.0273, 0.5018]], "relaxed_in": "r²SCAN+rVV10", "before_relaxation": {"source": "a guess, made by putting other elements into another crystal's structure, and relaxing or resizing it with learned potentials", "space_group": "C2/c", "cell": {"a": 11.182, "b": 8.243, "c": 10.47, "beta": 90.83}, "sites": [["Eu", "4e", 0, 0.012, 0.25], ["Pt", "4c", 0.25, 0.25, 0], ["Br", "8f", 0.0628, 0.3273, 0.1103], ["Br", "8f", 0.1511, 0.2961, 0.7896], ["Br", "8f", 0.1715, 0.0355, 0.4976]]}}, "notes_on_the_results": {"notes": ["DFT reaches this structure both by itself and after a learned potential has taken the relaxation's first steps. No distortion of lower symmetry was looked for, except any that an order of spins or orbitals brings, so the crystal may be unstable against one.", "The values with spin–orbit coupling rest on a further run, with no atom moved and the spins started along c. All the others leave it out. The states vary steeply with energy near the Fermi level, so their average can be far from the density at that level itself.", "The states at the Fermi level are averaged over about 0.1 eV. Its bands overlap so little that this average may be what gives it most of them, so they and the Sommerfeld coefficient are only rough.", "The crystal's relaxation moved far from the starting structure.", "Through its 10 Br, Eu shares faces with 2 Pt, edges with 2 Eu and 2 Pt, and corners with 4 Eu. Through its 6 Br, Pt shares faces with 2 Eu, and edges with 2 Eu.", "The formation energy is relative to distorted bcc Eu (antiferromagnetic in r²SCAN+rVV10), fcc Pt and solid Br₂.", "The magnetic order is undecided, since the lowest states are too close to rank with confidence.", "Any gap is under 0.05 eV, as the valence and conduction bands touch or nearly do. r²SCAN puts europium's filled 4f states too high, which often closes a gap, and then makes its magnetic order unreliable. In that functional the crystal's electrons nearly fill whole bands, so the real one may well be a semiconductor.", "r²SCAN+rVV10 can choose the wrong magnetic order in a metal."], "on_the_method": {"known_error": "On compounds with a large volume per atom in our tests, it missed measured formation enthalpies by 0.06 eV per atom and volumes by 1.7% on average. Its competing phases and elements may have used any of our builds. Put on one zero, their energies agreed within 0.13 meV per atom in nine of ten, but about one magnetic run in fifty ended in another state."}}, "run_times": {"relaxation_and_ground_state": ["The learned potential PET-OMat, first guess at the structure, which DFT may not use (16 atoms): 10 s on 4 vCPUs (AMD EPYC).", "r²SCAN+rVV10 single point, 22 runs (spin-polarised): from 10 s (16 atoms, 75 k-points, light settings) to 4.0 min (32 atoms, 108 k-points) on 16 vCPUs, summing to 15 min.", "r²SCAN+rVV10 relaxation, 4 runs (16 atoms, spin-polarised): from 10 s (32 k-points, 2 steps) to 1.9 min (96 k-points, 10 steps) on 16 vCPUs, summing to 3.2 min.", "r²SCAN+rVV10 single point with band energies, 3 runs (16 atoms, 216 k-points, spin-polarised): from 54 s (bands at 10 k-points) to 85 s (bands at 154 k-points) on 16 vCPUs (Intel Xeon), summing to 3.6 min.", "r²SCAN+rVV10 single point with density of states (16 atoms, 48 k-points, 384-point k-mesh for the density of states, spin-polarised): 25 s on 16 vCPUs (Intel Xeon).", "r²SCAN+rVV10+SOC single point with density of states (16 atoms, 48 k-points, 384-point k-mesh for the density of states): 70 s on 16 vCPUs (AMD EPYC).", "Together these used 6.3 vCPU-hours."]}}